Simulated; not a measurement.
{"formula": "Al2TeO6", "space_group": "P4_2/mnm", "property": "relaxed structure and formation energy", "method": {"name": "r²SCAN", "program": "dft", "known_error": "On oxides and halides in our tests, it missed measured formation enthalpies by 0.07 eV per atom and volumes by 1% on average. Its competing phases and elements may have used one too. Put on one zero, their energies agreed within 0.13 meV per atom in nine of ten, but about one magnetic run in fifty ended in another state."}, "notes": ["A learned potential took the relaxation's first steps, and DFT finished it. No distortion of lower symmetry was looked for, except any that an order of spins or orbitals brings, so the crystal may be unstable against one.", "The values with spin–orbit coupling rest on a further run, with no atom moved. All the others leave it out.", "The hull is built from a list of measured and predicted phases of these elements, in the same method. Most of those were relaxed by a learned potential and then loosely by DFT, which in a few left the potential's cell as it was.", "A label such as O1 counts that element's sites, in the structure's order.", "The formation energy is relative to fcc Al, trigonal Te and O₂ molecules.", "The gap in r²SCAN is typically 20 to 30% too narrow, by our tests."], "structure": {"cell": {"a": 4.455, "c": 8.724}, "sites": [["Al", "4e", 0, 0, 0.335], ["Te", "2a", 0, 0, 0], ["O", "4f", 0.3066, 0.3066, 0], ["O", "8j", 0.3038, 0.3038, 0.332]], "relaxed_in": "r²SCAN", "before_relaxation": {"source": "a guess, made by putting other elements into another crystal's structure, and relaxing or resizing it with learned potentials", "space_group": "P4_2/mnm", "cell": {"a": 4.463, "c": 8.738}, "sites": [["Al", "4e", 0, 0, 0.3351], ["Te", "2a", 0, 0, 0], ["O", "4f", 0.3076, 0.3076, 0], ["O", "8j", 0.3034, 0.3034, 0.3315]]}}, "values": {"formation_energy_eV_per_atom": -2.38, "energy_above_hull_meV_per_atom": 0, "cohesive_energy_eV_per_atom": 5.32, "band_gap_eV": 3.06, "gap_is_direct": true, "least_direct_gap_eV": 3.06, "density_g_per_cm3": 5.32, "volume_Å3_per_atom": 9.62, "magnetic_order": "none", "formation_energy_with_spin_orbit_eV_per_atom": -2.372, "band_gap_with_spin_orbit_eV": 3.07, "least_direct_gap_with_spin_orbit_eV": 3.07, "dimensions_of_bonding": 3, "is_polar": false, "nearest_neighbours_Å": {"Al–O": 1.89, "Te–O": 1.92}, "neighbours": {"Al": "6 O (2 at 1.89 and 4 at 1.91 Å) [AlO₆ octahedron, angles 80 to 99°]", "Te": "6 O (4 at 1.92 and 2 at 1.93 Å) [TeO₆ octahedron, angles 80 to 100°]", "O1": "2 Al at 1.89 Å and 1 Te at 1.93 Å", "O2": "2 Al at 1.91 Å and 1 Te at 1.92 Å"}, "shortest_distances_of_other_pairs_Å": {"Al–Al": 2.88}, "lowest_mixture_of_other_formulas": [{"formula": "Al2O3", "space_group": "R-3c", "share_of_atoms": 0.556, "formation_energy_eV_per_atom": -3.308, "structure_is_from": "the Materials Project"}, {"formula": "TeO3", "space_group": "R-3c", "share_of_atoms": 0.444, "formation_energy_eV_per_atom": -0.932, "structure_is_from": "the Materials Project"}], "energy_above_that_mixture_meV_per_atom": -128}, "notes_on_the_results": {"notes": ["Through its 6 O, Al shares edges with 1 Al and 1 Te, and corners with 4 Al (Al–O–Al 131°) and 4 Te. Through its 6 O, Te shares edges with 2 Al, and corners with 8 Al.", "Learned potentials relaxed some other structures of this formula and put them higher, and DFT didn't calculate them. The nearest is in space group P321, and is estimated to lie about 65 meV per atom higher.", "The relaxed crystal is itself among the listed phases, one built by analogy with a form of Ga₂TeO₆.", "No moments survive from a start with parallel spins.", "The band gap is direct, at Γ."]}, "run_times": {"relaxation_and_ground_state": ["The learned potential PET-MAD, first guess at the structure, which DFT may not use (18 atoms): 13 s on 4 vCPUs (AMD EPYC).", "r²SCAN single point, 3 runs (18 atoms): from 7 s (75 k-points) to 12 s (75 k-points, spin-polarised) on 4 vCPUs (AMD EPYC), summing to 30 s.", "r²SCAN relaxation (18 atoms, 75 k-points, 6 steps): 13 s on 4 vCPUs (AMD EPYC).", "r²SCAN single point with band energies, 2 runs (18 atoms, 75 k-points): 7 s (bands at 3 k-points) and 15 s (bands at 58 k-points) on 4 vCPUs (AMD EPYC).", "r²SCAN+SOC single point with band energies (18 atoms, 75 k-points, bands at 10 k-points): 8 s on 16 vCPUs (AMD EPYC).", "Together these used 7.3 vCPU-minutes."]}}